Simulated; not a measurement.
{"material": "amorphous SiO₂/largely crystalline HfO₂ with an oxide layer of 50% Ge and 50% Lu, at 10.9×10¹⁴ cations/cm²", "family": "thinner and thicker dipole layers between amorphous silica and largely crystalline hafnia", "design": {"dopant": "Ge", "codopant": "Lu", "share": 50, "cations": 12}, "added_cations_1e14_per_cm2": {"Ge": 5.44, "Lu": 5.44}, "method": "Learned potentials made this structure. NEP89 quenched the two films, and PET-MAD relaxed them, and then, with every mass set to 25 u, melted the middle of the stack at 5000 K, held it at 3200 K for 4.5 ps, cooled it to 1400 K in 9 ps and then to 100 K, and relaxed it. r²SCAN at 500 eV (PAW, Γ point, dipole correction) then relaxed it for up to 12 steps, towards 0.12 eV/Å. Atoms tagged 0 stayed where the potentials put them, and those tagged 2 moved as one body. The undoped stacks' and crystalline oxides' values were calculated beforehand in the DFT code, with the same PAW files. A threshold shift is the vacuum step of a blank, which is the same stack with a layer of HfO₂, less this stack's. The blank's layer has as many cations as this one. What HSE06 adds to the blank is taken from a blank with eight. No cell was tested for whether bonds still join the silica to the hafnia.", "check_against_measurements": "At this dose the method failed its check. With La, Al and Y, mean shifts from the blank were 0.37 V off, where predicting no shift gives 0.29, though the three came out in the measured order. From the stack with no layer, which wasn't the check's zero, they were 0.20 V off. The measured values were interpolated or scaled from other doses, and the other elements and quantities are unchecked at this one. No measured shift was compared for Ge. No measured shift was compared for Lu.", "limits": "There is no silicon channel, gate metal or fixed charge, and the layer was put at the interface by hand. The potentials have no explicit long-range electrostatics. PET-MAD's energies favour large dipoles more than r²SCAN's do, so it probably exaggerates differences between layers. The slab's free faces can set its gap. The melt's height is fixed by an assumed volume for each oxide, which the added thickness mostly repeats.", "note": "This is one small glass. Its step scatters from glass to glass by 0.6 to 1.2 V, depending on the layer, so only the mean of many is a prediction. A state's shares are as the DFT code divides it among the atoms, and another division would give other shares.", "zero_of_the_shifts": "The blank only adds HfO₂ to HfO₂, which should shift nothing, yet its vacuum step lies 0.41 ± 0.05 V from that of the stack with no layer, for an unknown cause. So the zero of these shifts is unsure by about that much, and those from the blank were mostly more negative than the measured ones. This layer's mean shift is negative from the blank and positive from the stack with no layer, so the calculation doesn't show which way it moves a threshold.", "threshold_shift_of_all_cells_V": {"mean": -0.181, "standard_error": 0.082, "cells": 127, "mean_from_the_stack_with_no_layer": 0.219}, "r2SCAN": {"vacuum_step_hafnia_less_silica_eV": -0.736, "slab_gap_eV": 3.54, "highest_filled_state_shares": {"Si": 0.0, "O": 0.95, "Hf": 0.04, "Lu": 0.0, "Ge": 0.0}, "lowest_empty_state_shares": {"Si": 0.03, "O": 0.6, "Hf": 0.05, "Lu": 0.16, "Ge": 0.16}, "threshold_shift_V": 0.031, "largest_force_left_eV_per_angstrom": 0.155, "dopants": {"Ge": {"effective_coordination_number": 4.16, "oxygen_bond_angstrom": 1.774, "share_of_its_oxygens_on_Si": 0.38, "share_of_its_oxygens_on_Hf": 0.33}, "Lu": {"effective_coordination_number": 5.15, "oxygen_bond_angstrom": 2.199, "share_of_its_oxygens_on_Si": 0.22, "share_of_its_oxygens_on_Hf": 0.61}}, "Si_O_Si_bridges": 42, "oxygens_on_one_Si": 12, "O_O_bonds": 0}, "structure_from_the_learned_potentials": {"cell_angstrom": [10.5, 10.5, 30.0], "elements": "Si Si O O Si O Si O O O O O Si O O O Si O O O O Si O O Si O O O O O Si O O O O O O Si O O Si O O O Si O O O O O O Si O Si O O O Si O Si Si O Si Si Si Si Si O Si O Si O O O O Hf O Hf O O Hf O O Hf Hf Hf O Hf Hf O Hf O O O O O O O O Hf Hf O O O Hf Hf O Hf O O O O O Hf O O Hf Hf O O O Hf O O O O O Hf O O O Hf Hf O O O O Hf Hf Hf O O O O O Lu Ge Ge O O O O Lu Lu O Ge Lu O O O O O O O Ge Lu O Ge O O O Ge Lu O O O O", "tags": "111011001010100101001111001110011000111011100111001000000111101000000110222122221111121121111222212122212212221121122211112111211122212211212121111111111111111111111111111111111", "positions_angstrom": [[0.666, 8.237, 10.242], [0.407, 5.351, 10.664], [9.665, 7.999, 9.609], [8.092, 8.083, 7.57], [0.234, 2.927, 8.903], [6.51, 7.074, 17.19], [3.524, 4.917, 7.595], [3.116, 3.634, 6.651], [1.566, 9.42, 9.543], [4.098, 6.416, 5.104], [4.48, 3.246, 11.213], [0.769, 2.7, 5.674], [10.097, 9.504, 12.74], [2.774, 8.664, 6.073], [2.64, 6.227, 7.236], [7.576, 1.708, 9.578], [5.498, 5.743, 5.736], [0.621, 4.415, 9.372], [1.29, 6.825, 5.148], [4.812, 10.078, 5.668], [3.776, 9.579, 10.862], [5.495, 4.327, 11.911], [1.212, 6.711, 10.27], [2.975, 1.408, 10.043], [6.309, 0.128, 5.862], [5.06, 5.32, 7.242], [7.391, 7.153, 10.725], [4.528, 5.333, 12.734], [3.479, 4.173, 9.066], [6.863, 2.955, 7.305], [2.055, 2.389, 6.631], [5.108, 2.048, 8.89], [6.0, 8.655, 12.378], [10.346, 6.828, 7.489], [1.585, 2.335, 8.189], [8.13, 5.674, 8.583], [9.721, 3.07, 12.957], [7.214, 0.822, 10.869], [5.763, 0.947, 11.563], [6.619, 6.899, 5.68], [9.79, 1.87, 11.85], [10.269, 2.166, 10.307], [6.547, 3.724, 12.951], [3.594, 10.123, 8.103], [2.75, 7.057, 5.843], [9.252, 5.353, 10.904], [6.488, 4.784, 10.625], [7.311, 9.778, 10.376], [6.418, 1.572, 5.102], [9.166, 7.465, 5.248], [0.028, 0.565, 12.492], [3.431, 10.082, 6.496], [10.021, 4.987, 5.737], [7.791, 7.989, 5.962], [2.642, 0.963, 6.132], [6.151, 4.342, 5.128], [6.517, 0.387, 7.447], [7.368, 8.564, 11.454], [0.584, 8.669, 11.797], [2.97, 10.311, 9.612], [3.961, 2.747, 9.782], [9.66, 3.036, 7.658], [7.774, 5.645, 10.238], [9.029, 7.041, 8.409], [10.364, 6.546, 5.878], [6.956, 3.012, 5.672], [6.589, 1.735, 8.332], [8.534, 3.008, 5.275], [9.867, 3.431, 6.083], [1.006, 4.774, 12.043], [4.765, 1.248, 14.7], [7.341, 9.453, 5.409], [6.006, 7.331, 24.891], [8.398, 9.08, 22.884], [3.198, 0.33, 24.839], [0.127, 3.114, 15.976], [5.677, 2.081, 23.08], [9.815, 0.327, 23.369], [6.005, 0.331, 24.892], [3.149, 9.082, 22.882], [7.922, 5.192, 20.744], [6.923, 4.051, 16.531], [4.429, 0.397, 21.191], [0.024, 3.873, 19.319], [5.197, 4.671, 17.544], [7.15, 9.08, 24.469], [9.57, 3.883, 21.215], [8.55, 2.031, 20.697], [4.564, 7.331, 23.365], [3.562, 8.616, 16.501], [8.415, 8.845, 20.776], [9.417, 5.768, 19.312], [5.962, 9.662, 16.779], [5.677, 5.58, 23.079], [3.148, 2.082, 22.882], [0.756, 0.328, 24.895], [3.148, 5.584, 22.882], [8.981, 2.099, 15.985], [8.446, 3.832, 24.843], [5.334, 2.227, 20.476], [1.901, 5.578, 24.47], [6.005, 3.832, 24.893], [0.426, 9.079, 23.082], [8.816, 0.348, 17.934], [7.151, 5.58, 24.47], [1.901, 2.078, 24.47], [4.348, 8.836, 19.009], [7.15, 2.08, 24.47], [0.756, 3.829, 24.898], [3.196, 3.831, 24.838], [6.928, 3.451, 21.103], [4.535, 7.352, 21.153], [8.398, 2.082, 22.885], [3.257, 5.636, 20.733], [8.247, 1.361, 11.964], [3.198, 7.331, 24.841], [9.814, 7.328, 23.37], [4.565, 3.832, 23.365], [1.566, 9.781, 19.928], [7.167, 7.074, 20.981], [3.548, 3.55, 16.803], [5.814, 7.269, 19.459], [0.426, 5.579, 23.083], [2.097, 7.393, 20.917], [10.449, 4.425, 17.382], [9.742, 7.44, 21.318], [0.425, 2.079, 23.085], [0.519, 7.135, 19.743], [4.264, 3.886, 21.166], [9.29, 0.174, 21.157], [0.758, 7.328, 24.894], [1.902, 9.077, 24.469], [9.814, 3.828, 23.37], [5.403, 2.897, 18.569], [8.447, 7.331, 24.844], [8.447, 0.329, 24.842], [6.962, 1.186, 19.84], [3.236, 9.203, 20.741], [4.565, 0.332, 23.367], [0.216, 0.096, 18.666], [5.676, 9.082, 23.079], [9.709, 8.695, 19.069], [8.398, 5.583, 22.885], [3.842, 0.754, 16.031], [4.529, 5.721, 15.812], [7.655, 3.06, 14.492], [1.831, 8.216, 16.779], [3.094, 1.923, 17.174], [1.582, 7.155, 18.084], [6.772, 5.431, 19.012], [10.046, 6.455, 13.471], [4.519, 10.377, 13.773], [8.017, 8.967, 17.433], [7.373, 1.986, 17.597], [3.67, 0.797, 18.45], [4.91, 10.026, 12.103], [5.27, 7.63, 15.63], [1.341, 1.903, 17.187], [1.407, 7.286, 15.358], [1.308, 4.08, 14.567], [4.25, 5.854, 18.95], [6.261, 1.54, 15.241], [4.018, 2.522, 14.126], [8.59, 8.99, 12.414], [4.398, 9.897, 17.551], [3.481, 4.477, 14.351], [9.089, 7.362, 16.212], [10.223, 7.48, 14.863], [10.231, 9.159, 14.316], [8.51, 3.276, 18.904], [0.079, 1.91, 19.657], [10.46, 4.697, 13.51], [8.402, 5.454, 17.277], [1.032, 9.723, 17.037], [1.476, 5.082, 19.979], [7.052, 8.884, 19.281], [9.296, 4.508, 14.977]]}, "structure_after_r2SCAN": {"cell_angstrom": [10.5, 10.5, 30.0], "elements": "Si Si O O Si O Si O O O O O Si O O O Si O O O O Si O O Si O O O O O Si O O O O O O Si O O Si O O O Si O O O O O O Si O Si O O O Si O Si Si O Si Si Si Si Si O Si O Si O O O O Hf O Hf O O Hf O O Hf Hf Hf O Hf Hf O Hf O O O O O O O O Hf Hf O O O Hf Hf O Hf O O O O O Hf O O Hf Hf O O O Hf O O O O O Hf O O O Hf Hf O O O O Hf Hf Hf O O O O O Lu Ge Ge O O O O Lu Lu O Ge Lu O O O O O O O Ge Lu O Ge O O O Ge Lu O O O O", "tags": "111011001010100101001111001110011000111011100111001000000111101000000110222122221111121121111222212122212212221121122211112111211122212211212121111111111111111111111111111111111", "positions_angstrom": [[0.732, 8.154, 10.201], [0.499, 5.278, 10.613], [9.707, 7.952, 9.612], [8.092, 8.083, 7.57], [0.232, 2.878, 8.88], [7.155, 6.719, 16.619], [3.524, 4.917, 7.595], [3.116, 3.634, 6.651], [1.556, 9.426, 9.559], [4.098, 6.416, 5.104], [4.516, 3.323, 11.285], [0.769, 2.7, 5.674], [10.246, 9.253, 12.79], [2.774, 8.664, 6.073], [2.64, 6.227, 7.236], [7.636, 1.621, 9.527], [5.498, 5.743, 5.736], [0.618, 4.367, 9.302], [1.29, 6.825, 5.148], [4.812, 10.078, 5.668], [3.865, 9.421, 10.665], [5.694, 4.288, 11.948], [1.294, 6.632, 10.167], [3.035, 1.387, 10.089], [6.309, 0.128, 5.862], [5.06, 5.32, 7.242], [7.498, 7.068, 10.778], [4.914, 5.382, 12.905], [3.498, 4.169, 9.08], [6.863, 2.955, 7.305], [2.055, 2.389, 6.631], [5.148, 2.091, 8.946], [6.106, 8.573, 12.319], [10.346, 6.828, 7.489], [1.585, 2.335, 8.189], [8.13, 5.674, 8.583], [10.046, 2.784, 12.886], [7.326, 0.729, 10.827], [5.827, 0.79, 11.395], [6.619, 6.899, 5.68], [9.936, 1.641, 11.764], [10.338, 2.007, 10.227], [6.741, 3.598, 12.922], [3.594, 10.123, 8.103], [2.75, 7.057, 5.843], [9.35, 5.289, 10.895], [6.605, 4.702, 10.617], [7.608, 9.686, 10.437], [6.418, 1.572, 5.102], [9.166, 7.465, 5.248], [0.088, 0.304, 12.414], [3.431, 10.082, 6.496], [10.021, 4.987, 5.737], [7.791, 7.989, 5.962], [2.642, 0.963, 6.132], [6.151, 4.342, 5.128], [6.517, 0.387, 7.447], [7.53, 8.476, 11.51], [0.678, 8.438, 11.785], [2.979, 10.295, 9.598], [3.996, 2.768, 9.846], [9.66, 3.036, 7.658], [7.877, 5.586, 10.242], [9.029, 7.041, 8.409], [10.364, 6.546, 5.878], [6.956, 3.012, 5.672], [6.589, 1.735, 8.332], [8.534, 3.008, 5.275], [9.867, 3.431, 6.083], [1.158, 4.581, 11.897], [4.942, 0.878, 14.42], [7.341, 9.453, 5.409], [6.687, 6.603, 24.606], [9.079, 8.352, 22.599], [3.879, -0.398, 24.553], [0.516, 2.44, 15.611], [6.358, 1.353, 22.795], [10.496, -0.401, 23.084], [6.686, -0.397, 24.606], [3.83, 8.354, 22.596], [8.596, 4.486, 20.43], [7.351, 3.385, 16.287], [5.105, -0.342, 20.938], [0.648, 3.189, 18.962], [5.709, 3.896, 17.416], [7.831, 8.352, 24.183], [10.254, 3.215, 20.925], [9.242, 1.338, 20.445], [5.245, 6.603, 23.079], [4.406, 8.144, 16.211], [9.103, 8.114, 20.503], [10.067, 5.093, 18.98], [6.766, 9.783, 16.956], [6.358, 4.852, 22.794], [3.829, 1.354, 22.597], [1.437, -0.4, 24.609], [3.829, 4.856, 22.597], [9.329, 1.503, 15.616], [9.127, 3.104, 24.558], [5.991, 1.504, 20.296], [2.583, 4.85, 24.184], [6.686, 3.104, 24.608], [1.108, 8.351, 22.796], [9.525, -0.224, 17.727], [7.832, 4.852, 24.184], [2.582, 1.35, 24.184], [5.025, 8.22, 18.737], [7.832, 1.352, 24.184], [1.437, 3.101, 24.612], [3.878, 3.103, 24.552], [7.582, 2.8, 20.853], [5.185, 6.654, 20.892], [9.079, 1.354, 22.6], [3.866, 4.918, 20.466], [8.34, 1.309, 11.931], [3.879, 6.603, 24.555], [10.495, 6.6, 23.084], [5.246, 3.104, 23.08], [2.198, 9.073, 19.783], [7.822, 6.355, 20.712], [3.911, 2.964, 17.005], [6.436, 6.611, 19.23], [1.107, 4.851, 22.797], [2.742, 6.661, 20.617], [10.883, 3.714, 17.033], [10.429, 6.701, 21.016], [1.106, 1.351, 22.799], [1.183, 6.435, 19.397], [4.906, 3.174, 20.897], [10.017, -0.552, 20.838], [1.439, 6.6, 24.609], [2.584, 8.349, 24.183], [10.495, 3.1, 23.085], [6.058, 2.149, 18.389], [9.128, 6.603, 24.559], [9.128, -0.399, 24.557], [7.626, 0.467, 19.71], [3.888, 8.486, 20.486], [5.246, -0.396, 23.081], [0.857, -0.578, 18.554], [6.357, 8.354, 22.793], [10.368, 8.028, 18.802], [9.079, 4.855, 22.599], [4.387, 0.305, 15.878], [4.925, 5.056, 15.787], [7.924, 2.568, 14.249], [2.655, 7.752, 16.567], [3.489, 1.301, 17.043], [2.344, 6.587, 17.77], [7.403, 4.861, 18.618], [10.447, 6.206, 13.45], [4.265, 10.221, 13.447], [8.606, 8.439, 17.178], [7.939, 1.263, 17.425], [4.103, 0.169, 18.285], [4.958, 9.86, 11.925], [5.752, 6.763, 15.136], [1.743, 1.329, 16.826], [2.128, 7.02, 15.037], [1.594, 3.747, 14.392], [4.893, 5.213, 18.746], [6.524, 0.961, 14.464], [4.174, 2.251, 14.183], [8.704, 8.763, 12.583], [5.12, 9.438, 17.399], [3.701, 4.199, 14.285], [9.886, 6.867, 16.196], [10.874, 7.197, 14.802], [10.58, 8.887, 14.328], [9.126, 2.582, 18.709], [0.78, 1.261, 19.444], [10.725, 4.435, 13.444], [8.953, 4.887, 16.906], [1.836, 9.22, 16.912], [2.121, 4.394, 19.606], [7.724, 8.166, 19.028], [9.551, 4.133, 14.834]]}, "run_times": ["melt and quench of 2 cells with the learned potential PET-MAD, 64 runs (177 atoms): 4,263 to 6,006 s each on 4 vCPUs (AMD EPYC).", "r²SCAN relaxation, 127 runs (177 atoms): 154 to 1,325 s each on 16 vCPUs (AMD EPYC, Intel Xeon).", "HSE06 single point, 4 runs (177 atoms): 616 to 988 s each on 16 vCPUs (AMD EPYC, Intel Xeon).", "r²SCAN relaxation (177 atoms): 655 s on 16 vCPUs (Intel Xeon)."]}